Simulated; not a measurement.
{"formula": "GaMo4S8", "space_group": "F-43m", "property": "the paramagnet's gap, local moments and mass enhancement, from its d electrons' repulsion", "method": {"name": "DFT+DMFT, starting from the crystal as relaxed in r²SCAN", "program": "w2dynamics 1.1.5; Quantum ESPRESSO 7.5; TRIQS 4.0.2", "settings": {"double_counting": "following", "kelvin": 600, "anion_u": true}, "run_in": "r²SCAN+DMFT at 600 K", "by_quantity": ["band gap, Sommerfeld coefficient: r²SCAN+DMFT at 600 K, paramagnetic"], "in_general": "Dynamical mean-field theory solves open d shells' density–density repulsion by quantum Monte Carlo, without magnetic order, spin–orbit coupling or correlations between atoms. It starts from DFT, with a fixed U lowering anions' p levels. U is from linear response (±0.5 eV), and J 70% of the atom's. Gaps are mostly within 1 eV of measurement (Fe₂O₃'s is nearly doubled), γ within about threefold. Some Mott insulators stay metallic. Its bands are r²SCAN's, or PBEsol's if that loop fails, lets a d count run away or loses a high spin. In our tests, whose pseudopotentials kept their model core charges, its gaps on r²SCAN's and PBEsol's bands differed by up to about 0.8 eV, either way. On r²SCAN's bands with those pseudopotentials, over a third of the high-spin oxides of Mn, Fe and Co didn't settle, and so got no values. On PBEsol's, the fluoride MnF₂'s gap is 2 to 4 eV too narrow. Quantum ESPRESSO gives the bands and U. TRIQS gives the orbitals and lattice sums, and w2dynamics the Monte Carlo, which TRIQS repeats. Our own scripts run the loop, fit the self-energy, and derive gaps, masses and γ.", "caveats": ["Peaks that lie over 1 eV away are rough, and may merge.", "A broad band may give none, though it holds many states. A lasting moment is the square root of the spin's correlation over an imaginary time of ħ/2kT.", "Hund's coupling, the double counting and the use of a U on anions were chosen here to suit measured gaps, masses and heat capacities, perhaps including this crystal's."]}, "values": {"paramagnet's_state_by_DMFT_(insulator_semimetal_bad_metal_damped_metal_or_Fermi_liquid)": "Fermi liquid", "paramagnet's_gap_by_DMFT_in_eV": 0, "magnetic_ions'_share_of_the_states_at_the_poorer_edge_of_the_gap_by_DMFT_taken_as_0_if_there_is_no_gap_or_a_wide_band_sets_it_in_%": 0, "mass_enhancement_by_DMFT": 1.2, "electronic_heat_capacity_coefficient_γ_by_DMFT_per_formula_unit_in_mJ/(mol_K²)": 57.1, "paramagnet's_largest_lasting_local_moment_along_one_axis_by_DMFT_in_μB": 0.2, "largest_instantaneous_local_moment_along_one_axis_by_DMFT_in_μB": 1.7}, "structure": {"cell": {"a": 9.79}, "sites": [["Ga", "4a", 0, 0, 0], ["Mo", "16e", 0.3984, 0.3984, 0.3984], ["S", "16e", 0.135, 0.135, 0.135], ["S", "16e", 0.6331, 0.6331, 0.6331]], "relaxed_in": "r²SCAN", "starting_structure": "a measured one from the Crystallography Open Database"}, "notes_on_the_results": {"notes": ["DFT+DMFT of the paramagnet at 600 K, by w2dynamics and TRIQS on Quantum ESPRESSO's r²SCAN bands without spin (with a GGA's pseudopotentials, remade without their model core charges). The p levels are lowered by a fixed U, from linear response in other compounds: 3 eV on S. The d shells have U from linear response in PBEsol and J at 70% of the free atom's: 3.3 and 0.53 eV for Mo.", "The paramagnet has no gap. Within a few kT of the Fermi level it has 0.71 states per eV per atom, against 0.81 in the bands. Its quasiparticles are 1.18 times as heavy as band electrons. Without that mass, but shifted by the self-energy and interpolated onto a finer mesh, their bands would have 1.58 states per eV per atom over about 0.1 eV at the Fermi level, or 20.6 per formula unit. With the mass, that gives a γ of 57.1 mJ/(mol K²) per formula unit, or 4.4 per atom, to which phonons would add. Those shifted bands' states are 82% Mo d, and the mass is the mean over them of each orbital's own, which is 1 − Im Σ/ω at the first Matsubara frequency, with 1 for the rest. With neither the mass nor the shift, the same sum gives 20.4 states per eV per formula unit, and a γ of 48.2. The quasiparticles are long-lived, with no lasting moment of over 1.0 μB, so it is a Fermi liquid. Their scattering rate, as a half-width, is 0.2 kT. Extrapolated to zero frequency, −Im Σ keeps 49% of its value at the first Matsubara frequency. They count as short-lived beyond 50%, if that rate is also over 0.5 kT.", "Mo's d shell holds 4.84 electrons with its share of the bonds (4.87 in the bands), and that number fluctuates by ±1.11. Electrons in each orbital, lowest level first, with its mass enhancement: t₂g 1.17 (1.20) × 2; t₂g 1.17 (1.24); eg 0.67 (1.08) × 2.", "Mo's moment is 1.70 μB at any instant, as a root mean square along one axis, and 0.24 μB of that lasts rather than being screened. Independent electrons with these occupations would have 1.53 μB at any instant. Its d states peak at about −3.6, −1.0, −0.2 and +2.2 eV from the Fermi level. Peaks that lie over 1 eV away are rough, and may merge. A broad band may give none, though it holds many states. A lasting moment is the square root of the spin's correlation over an imaginary time of ħ/2kT. In a Fermi liquid it shrinks on cooling, and under about 0.15 μB it can't be told from zero."]}, "run_times": {"this_calculation": ["Quantum ESPRESSO, DFPT@PBEsol linear-response Hubbard U with its ground state (13 atoms, 1 perturbed atom, coarse k- and q-meshes): 53 s on 16 vCPUs (AMD EPYC)."]}}